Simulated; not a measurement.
{"formula": "Fr2PuO4", "space_group": "I4/mmm", "property": "relaxed structure and formation energy", "method": {"name": "r²SCAN", "program": "dft", "known_error": "On compounds of Pa to Cm in our tests, with or without rVV10, it missed over 50 measured formation enthalpies by 0.07 to 0.08 eV per atom and 147 volumes by 2.2% on average."}, "notes": ["DFT took every step of the relaxation. No distortion of lower symmetry was looked for, except any that an order of spins or orbitals brings, so the crystal may be unstable against one.", "The values with spin–orbit coupling rest on a further run, with no atom moved and the spins started along c. All the others leave it out. With Pa to Cm we haven't tested the coupling's effect on the formation energy against measurement, and it can differ much between functionals and between programs.", "The hull is built from a list of measured and predicted phases of these elements, in the same method. Most of those were relaxed by a learned potential and then loosely by DFT, which in a few left the potential's cell as it was.", "The density takes Pu's mass number as 244.", "A label such as O1 counts that element's sites, in the structure's order.", "Our list of phases has no other structure of this formula, so none was compared.", "Nearly all the compounds of Fr from which the hull is built are copies of like elements' compounds, so a missing competing phase is likelier than usual.", "A partly filled 5f shell has several states in r²SCAN, and a calculation can end in one that is up to 0.1 eV per atom above the lowest, with another gap and another ranking of the magnetic orders.", "The moments on plutonium are the spins alone, without the orbital moment, which opposes the spin and is usually as large or larger. The real moments on plutonium, and their order, may be quite different, or they may vanish.", "Francium and plutonium have no stable isotopes, so this crystal is radioactive.", "Its gap is called direct or indirect in the zone of the magnetic cell, which is twice as large as the crystal's primitive cell and folds its bands. r²SCAN puts the filled 5f levels of plutonium too high and the empty ones too low, so the real gap may be much wider than r²SCAN's, as it was by 1.5 to 2 eV in our tests of three dioxides.", "With spin–orbit coupling a gap in r²SCAN is usually too narrow, so it needn't be nearer the real one than the gap without.", "r²SCAN can choose the wrong magnetic order, or give one to a crystal that really has none."], "caution": "Some of these results are doubtful; see the notes after them.", "structure": {"cell": {"a": 4.421, "c": 15.398}, "sites": [["Fr", "4e", 0, 0, 0.3483], ["Pu", "2a", 0, 0, 0], ["O", "4c", 0, 0.5, 0], ["O", "4e", 0, 0, 0.1213]], "relaxed_in": "r²SCAN", "before_relaxation": {"source": "a guess, made by putting other elements into another crystal's structure, with its cell estimated from like compounds, by learned potentials and a fit to DFT's volumes", "space_group": "I4/mmm", "cell": {"a": 4.45, "c": 15.247}, "sites": [["Fr", "4e", 0, 0, 0.3468], ["Pu", "2a", 0, 0, 0], ["O", "4c", 0, 0.5, 0], ["O", "4e", 0, 0, 0.1265]]}}, "values": {"formation_energy_eV_per_atom": -2.401, "energy_above_hull_meV_per_atom": 0, "band_gap_eV": 0.54, "gap_is_direct": false, "least_direct_gap_eV": 0.98, "density_g_per_cm3": 8.32, "volume_Å3_per_atom": 21.5, "magnetic_order": "antiferromagnetic", "kind_of_order_is_decided_in_this_method": true, "net_moment_μB_per_formula_unit": 0.0, "formation_energy_with_spin_orbit_eV_per_atom": -2.466, "band_gap_with_spin_orbit_eV": 0.38, "dimensions_of_bonding": 3, "is_polar": false, "nearest_neighbours_Å": {"Pu–O": 1.87, "Fr–O": 3.16}, "neighbours": {"Fr": "9 O (4 at 3.16, 4 at 3.22 and 1 at 3.49 Å)", "Pu": "6 O (2 at 1.87 and 4 at 2.21 Å, the nearest two 180° apart) [PuO₆ octahedron, uneven bonds]", "O1": "2 Pu at 2.21 Å (180° apart) and 4 Fr at 3.22 Å", "O2": "1 Pu at 1.87 Å and 5 Fr (4 at 3.16 and 1 at 3.49 Å)"}, "shortest_distances_of_other_pairs_Å": {"Fr–Pu": 3.9}, "lowest_mixture_of_other_formulas": [{"formula": "Fr5PuO6", "space_group": "C2/m", "share_of_atoms": 0.49, "formation_energy_eV_per_atom": -1.963, "structure_is_by_analogy": true}, {"formula": "Fr2Pu2O7", "space_group": "C2/m", "share_of_atoms": 0.449, "formation_energy_eV_per_atom": -2.561, "structure_is_by_analogy": true}, {"formula": "PuO2", "space_group": "Fm-3m", "share_of_atoms": 0.061, "formation_energy_eV_per_atom": -3.581, "structure_is_from": "the Materials Project"}], "energy_above_that_mixture_meV_per_atom": -70}, "notes_on_the_results": {"notes": ["Through its 6 O, Pu shares corners with 4 Pu (Pu–O–Pu 180°). That count leaves out Fr.", "The formation energy is relative to bcc Fr (a calculated form, as the solid has never been made), distorted δ-Pu (not its usual form, antiferromagnetic in r²SCAN, unlike the real metal) and O₂ molecules.", "The relaxed crystal is itself among the listed phases, one built by analogy with a form of Cs₂PuO₄.", "In its magnetic order, a distortion strains the crystal by up to 0.4% and shifts atoms by up to 0.03 Å, which is averaged out in the structure that is given.", "A run with spin–orbit coupling can settle in several states, so it was started both afresh and from the saved density of a run without the coupling. The start from the density gives the values with the coupling, since it ended 79 meV per Pu atom below the fresh start, which had no gap, or one under 0.05 eV. A further start, from very small moments on Pu, ended no lower. These starts can't rule out a still lower state. Each run that read the density was on the DFT code, and its time includes a repeat of the run that saved it."]}, "run_times": {"relaxation_and_ground_state": ["r²SCAN single point, 9 runs: from 8 s (7 atoms, 147 k-points, light settings) to 64 s (7 atoms, 576 k-points, spin-polarised) on 4 vCPUs (Intel Xeon), summing to 5.7 min.", "r²SCAN single point, 7 runs (14 atoms, spin-polarised): from 10 s (100 k-points, light settings) to 92 s (144 k-points) on 16 vCPUs, summing to 5.5 min.", "r²SCAN relaxation, 2 runs (spin-polarised): 48 s (7 atoms, 243 k-points, 6 steps) and 1.9 min (14 atoms, 80 k-points, 8 steps) on 16 vCPUs (Intel Xeon).", "r²SCAN single point with band energies, 2 runs (14 atoms, 144 k-points, spin-polarised): 1.8 min (bands at 27 k-points) and 1.9 min (bands at 141 k-points) on 16 vCPUs (Intel Xeon).", "r²SCAN single point with band energies (14 atoms, 36 k-points, bands at 12 k-points, spin-polarised): 3.0 min on 4 vCPUs (Intel Xeon).", "r²SCAN+SOC single point with band energies (14 atoms, 36 k-points, bands at 12 k-points): 2.8 min on 16 vCPUs (Intel Xeon).", "r²SCAN+SOC single point with band energies, 3 runs (14 atoms, 36 k-points): from 9.0 min (bands at 12 k-points) to 42 min (with a search for the band edges over many further k-points) on 4 vCPUs (Intel Xeon), summing to 67 min.", "Together these used 8.9 vCPU-hours."]}}